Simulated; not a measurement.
{"formula": "SrLaCu2Si2", "space_group": "P-3m1", "property": "electric field gradients and quadrupole couplings", "method": {"name": "r²SCAN", "program": "dft", "known_error": "In our tests on 74 crystals, 83 quadrupole couplings of various elements lay typically 10% from the measured ones, and within 25% four times in five, though small ones can be far off."}, "notes": ["The gradients are for atoms at rest. Vzz is the tensor's principal value of largest size. A coupling is the size of eQVzz/h, for the isotope's tabulated quadrupole moment Q (Stone, IAEA, INDC(NDS)-0833, 2021)."], "caution": "Some of these results are doubtful; see the notes after them.", "structure": {"cell": {"a": 4.162, "c": 8.847}, "sites": [["Sr", "1a", 0, 0, 0], ["La", "1b", 0, 0, 0.5], ["Cu", "2d", "1/3", "2/3", 0.2575], ["Si", "2d", "1/3", "2/3", 0.7394]], "relaxed_in": "r²SCAN", "starting_structure": "a calculated one from the Alexandria database"}, "values": {"sites": {"Sr": {"Vzz_1e21_V_per_m2": -4.2, "asymmetry": 0.0, "isotope": "87Sr", "quadrupole_coupling_size_MHz": 31.0, "highest_NQR_line_MHz": 5.16}, "La": {"Vzz_1e21_V_per_m2": -3.64, "asymmetry": 0.0, "isotope": "139La", "quadrupole_coupling_size_MHz": 18.1, "highest_NQR_line_MHz": 3.89}, "Cu": {"Vzz_1e21_V_per_m2": 6.26, "asymmetry": 0.0, "Vzz_axis": "along c", "isotope": "63Cu", "quadrupole_coupling_size_MHz": 33.3, "highest_NQR_line_MHz": 16.6}, "Si": {"Vzz_1e21_V_per_m2": -1.4, "asymmetry": 0.0}}}, "ground_state": {"method": "r²SCAN", "program": "dft", "energy_above_hull_meV_per_atom": 9, "magnetic_order": "none"}, "notes_on_the_results": {"notes": ["By Löwdin's projections, Cu's d orbitals hold 9.69 electrons, and dxy + dx²−y² − (dxz + dyz)/2 − dz² is −0.08, with z along the axis of Vzz. These counts move charge from anions to cations, so they compare only between sites with like neighbours, and to about 0.03 electron. A positive imbalance makes Vzz more positive, but uneven p orbitals, which aren't counted, often outweigh it.", "At Sr, La and Si, a coarser mesh of k-points may change the gradient by up to a quarter, or by 0.04 × 10²¹ V/m² where it is small."]}, "run_times": {"this_property": ["r²SCAN single point with electric field gradients (6 atoms, 3,600 k-points): 16 s on 16 vCPUs (AMD EPYC).", "r²SCAN single point with electric field gradients (6 atoms, 1,800 k-points): 26 s on 4 vCPUs (AMD EPYC).", "r²SCAN single point (6 atoms, 882 k-points): 17 s on 4 vCPUs (AMD EPYC).", "Together these used 7.1 vCPU-minutes."]}}